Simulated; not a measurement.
{"formula": "Y4Rh2Pd", "space_group": "I-42d", "property": "optical response and colour of a metal", "method": {"name": "r²SCAN", "program": "dft", "known_error": "In our tests on 21 metals, its reflectance near 633 nm missed the measured one by 4 percentage points in the median, but by 19 to 28 in copper, TiN and AuAl₂, and in an earlier test by 38 in VN."}, "notes": ["The spectrum is that of independent particles, without local fields or spin–orbit coupling. The free electrons' damping isn't calculated, but taken as 0.1 eV. The transitions between bands are smeared by 0.1 eV, and their lifetimes, which would smooth peaks and dips, are left out.", "A reflectance is a flat surface's at normal incidence, and the colour is that of its mirror reflection in daylight. They and ε are means over polarisations. The film is free-standing and has that mean ε, and the sunlight is AM1.5G. The sphere is far smaller than the wavelength, and a value for a range is a mean over photon energy.", "The lowest plasmon is taken as the first energy at which ε₁ rises through zero with an ε₂ under 2, or under 5 if that zero is sharp. The strongest peak of energy loss can lie far higher. Over 8 eV ε₁ often grazes zero, so the plasmon can be many eV wide, and another zero could have counted. Its energy hasn't been tested against measurement."], "values": {"unscreened_plasma_energy_of_free_electrons_eV": 2.27, "least_unscreened_plasma_energy_over_polarisations_eV": 2.18, "polarisation_of_plasmon_and_onset": "none, as they are those of the mean ε", "lowest_plasmon_eV": 10.83, "interband_onset_eV": null, "reflectance_percent": {"450 nm": 52, "550 nm": 56, "633 nm": 57, "650 nm": 56}, "permittivity_at_633_nm": {"ε1": 0.93, "ε2": 25}, "interband_ε2": {"0.5 eV": 63, "0.75 eV": 46, "1 eV": 29, "1.25 eV": 30, "1.5 eV": 26, "2 eV": 25, "3 eV": 14, "5 eV": 5.7}, "colour_CIELAB": {"L*": 80, "a*": 0, "b*": 4, "C*": 4}, "sunlight_absorbed_by_an_opaque_piece_percent": 43, "daylight_through_a_10_nm_film_percent": 22, "width_of_hyperbolic_range_eV": 0.0, "absorption_of_a_small_sphere_in_water_um2_per_um3": {"400 to 700 nm": 15, "700 to 1350 nm": 5.0}, "mean_interband_ε2_from_800_to_2500_nm": 36}, "structure": {"cell": {"a": 8.662, "c": 8.593}, "sites": [["Y", "16e", 0.0603, 0.188, 0.3205], ["Rh", "8d", 0.3697, 0.25, 0.125], ["Pd", "4a", 0, 0, 0]], "relaxed_in": "r²SCAN", "starting_structure": "a calculated one from the Alexandria database"}, "ground_state": {"method": "r²SCAN", "program": "dft", "energy_above_hull_meV_per_atom": 44, "magnetic_order": "none"}, "notes_on_the_results": {"notes": ["The free electrons' plasma energy is 2.27 eV (2.3 across c and 2.2 along c). The mean ε₁ first rises through zero at 0.20 eV, but with an ε₂ of 200 that is too damped to count as a plasmon. The lowest zero that is sharp, or has little loss, is the plasmon at 10.83 eV.", "The mean ε₂ of the transitions between bands is already over 1 at 0.3 eV, the lowest energy that is looked at, so no onset is given. A clear window, in which it stays under 1 just above the plasmon, is looked for only where the plasmon lies under 5 eV.", "At 633 nm, depending on the polarisation, it reflects 58% across c and 55% along c, a contrast of 3 points.", "The absorption of a small sphere of it in water has no strong, clear peak between 0.5 and 5 eV, but rises to 90 μm² per μm³ by 5 eV. The sphere's plasmon needs ε₁ near −3.5 and a small ε₂.", "From 1.40 eV to 1.59 eV, ε₁ is negative for one polarisation and positive for another, and that is the widest of several such stretches. But to count as hyperbolic it has to be larger in size than ε₂ in both, and no such range is 0.05 eV wide. Within that stretch it comes nearest at 1.48 eV, where ε is −1.9 + 27i across c and 6.4 + 26i along c."]}, "run_times": {"this_property": ["r²SCAN single point with independent-particle optics (14 atoms, 192 k-points, 259 bands, k·p interpolation between the k-points): 5.2 min on 4 vCPUs (Intel Xeon)."]}}